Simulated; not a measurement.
{"material": "amorphous Si₅₁Y₂₅La₁₈Zr₆ oxide", "nominal_atomic_percent": {"La": 6.46, "O": 64.09, "Si": 18.31, "Y": 8.98, "Zr": 2.15}, "how_its_cells_were_made": "The learned potential PET-MAD-S 1.6 cooled 6 melts of about 101 atoms (starting temperature 3900 to 4500 K) at 86 to 98 K/ps, with its pressure corrected to DFT's, to 45% of their starting temperature, and then to 300 K in a few ps. VASP, in r²SCAN+rVV10 without spin, then relaxed each glass's atoms and volume at 0 K. Springs kept the hot anions from pairing. So fast a quench leaves more disorder than a real glass has, and the composition may really crystallise or unmix.", "cell": "Number 5 of 6. One cell's values scatter about the glass's.", "atoms_in_the_cell": {"La": 7, "O": 64, "Si": 18, "Y": 9, "Zr": 2}, "structure": {"method": "A learned potential's quench, last relaxed in r²SCAN+rVV10 by our DFT code.", "cubic_cell_side_angstrom": 11.203, "positions_angstrom": {"La": [[1.33, 7.31, 2.9], [6.04, 7.62, 3.55], [9.7, 6.61, 10.78], [10.89, 6.13, 6.62], [6.16, 1.58, 0.43], [3.78, 5.26, 6.14], [10.03, 1.12, 10.2]], "O": [[8.16, 4.25, 4.51], [3.92, 3.85, 4.33], [1.08, 1.84, 9.26], [3.41, 0.69, 3.58], [3.2, 10.54, 10.75], [9.36, 9.21, 6.14], [1.67, 9.74, 2.17], [0.4, 0.71, 3.11], [1.97, 3.27, 0.7], [9.23, 9.87, 3.52], [3.12, 7.38, 4.59], [10.36, 7.53, 1.9], [6.06, 10.45, 1.25], [9.11, 4.17, 10.23], [8.25, 8.88, 0.89], [4.0, 2.37, 9.83], [7.69, 4.57, 7.07], [4.92, 4.63, 8.54], [10.6, 2.24, 5.2], [8.77, 6.46, 5.41], [7.7, 10.98, 10.46], [3.44, 7.81, 10.45], [8.19, 0.24, 5.53], [2.42, 9.99, 5.24], [6.97, 9.39, 4.79], [1.71, 1.38, 5.38], [1.62, 4.97, 6.53], [6.18, 1.63, 3.01], [4.06, 7.9, 1.8], [5.11, 5.97, 0.23], [7.38, 6.36, 9.92], [2.63, 5.88, 0.93], [3.77, 1.23, 1.1], [4.58, 8.62, 6.22], [1.35, 9.09, 9.69], [6.93, 4.07, 0.32], [4.19, 0.51, 6.06], [10.76, 7.38, 8.87], [0.18, 8.2, 4.73], [10.3, 10.15, 9.04], [3.25, 3.07, 7.52], [10.34, 4.02, 7.2], [4.54, 9.55, 3.86], [6.61, 2.22, 9.23], [11.07, 10.86, 5.47], [9.13, 4.82, 1.59], [6.13, 5.77, 5.26], [9.18, 1.31, 8.09], [8.66, 2.19, 0.75], [8.28, 7.64, 3.01], [2.53, 4.63, 9.73], [5.73, 7.79, 8.23], [6.2, 8.7, 10.56], [6.45, 5.47, 2.53], [4.85, 3.67, 1.65], [6.35, 2.24, 5.9], [11.14, 5.66, 3.87], [0.57, 8.93, 7.17], [10.34, 10.04, 1.44], [0.8, 0.58, 0.59], [6.0, 10.48, 7.68], [3.66, 9.5, 8.43], [8.19, 8.53, 8.85], [0.35, 5.34, 11.13]], "Si": [[0.06, 8.91, 8.73], [2.95, 0.35, 5.08], [7.65, 5.34, 5.68], [8.47, 9.95, 4.94], [11.01, 9.3, 5.8], [3.58, 8.87, 4.98], [1.8, 4.74, 11.2], [5.8, 4.88, 1.2], [3.84, 6.95, 0.54], [0.22, 1.0, 4.68], [3.66, 3.73, 8.97], [7.11, 9.79, 0.18], [2.93, 9.23, 9.84], [9.32, 8.84, 2.19], [6.89, 7.79, 9.38], [5.05, 9.16, 7.67], [0.48, 10.8, 1.86], [8.61, 3.76, 0.5]], "Y": [[7.07, 4.33, 9.11], [6.01, 0.31, 4.66], [3.84, 10.32, 1.84], [8.74, 2.53, 6.35], [3.14, 2.7, 2.59], [0.94, 2.92, 7.16], [5.23, 1.61, 7.7], [8.29, 10.5, 8.01], [6.07, 3.56, 3.91]], "Zr": [[9.32, 5.89, 3.33], [2.37, 1.36, 10.74]]}}, "density": {"method": "The volume that VASP's r²SCAN+rVV10 gave after the learned potential's quench.", "known_error": "It was 4% from the measured density (root mean square) in 45 oxide glasses and dense films.", "g_per_cm3": 4.12}, "thermal_conductivity": {"method": "Calculated by the harmonic theory of Allen and Feldman, in r²SCAN+rVV10 without spin, by our plane-wave PAW DFT code. That relaxed the cell's atoms again at its volume, to 0.003 eV/Å, and found its force constants by perturbation theory, at 500 eV and Γ. They were interpolated to 4×4×4 wavevectors, with the long-ranged forces of the Born charges. A mode's diffusivity sums its couplings to the others by the heat flux, and we gave that sum's delta function a Gaussian's standard deviation of 1.2 meV, which is four spacings of the lower half of the modes. The modes have Bose–Einstein statistics, and the structure is frozen at every temperature. Anharmonicity, the long free paths of sound waves, any electrons' heat and a film's interfaces are left out.", "known_error": "It usually reads low, and it failed its check on films. For about 55 bulk oxide glasses at room temperature, it gave a median 0.8 of the measured value, and 0.65 to 1.1 for eight in ten. About a quarter of those were measured as diffusivities, which we multiplied by our own heat capacities. For 19 oxide and nitride films the median was 0.8 too, but that range was 0.5 to 1.6, and it predicted the changes between one laboratory's films no better than assuming none. In–Zn and In–Ga–Zn oxides read 0.45 to 0.75, and no oxide of Hf or Zr could be checked. Other temperatures are nearly unchecked, and the cold values can be much lower still, as Si₃N₄'s was at 100 K.", "at_300_k_w_per_m_k": 0.685, "along_x_y_and_z_at_300_k_w_per_m_k": [0.746, 0.618, 0.691], "by_temperature_w_per_m_k": {"100 K": 0.371, "150 K": 0.497, "200 K": 0.582, "250 K": 0.642, "300 K": 0.685, "400 K": 0.742, "500 K": 0.775, "600 K": 0.797}}, "dielectric_response": {"method": "Perturbation theory in r²SCAN+rVV10 by our DFT code, on a shifted 2×2×2 mesh, with the ions' part from the harmonic modes at Γ. One soft mode can dominate that part in a cell.", "known_error": "These weren't themselves checked against measurements. In 356 oxide cells both constants were a median 2% above those of a method in VASP, whose static constant erred by about 25% against measured oxides. That one was 1.6 to 1.8 times too high for five of nine films with much La or Zr, and only 0.4 to 0.6 of the four highest measured constants, those of Nb₂O₅, SrTa₂O₆, LaLuO₃ and a bismuth borate.", "electronic_dielectric_constant": 3.14, "static_dielectric_constant": 11.6, "mean_born_charges_e": {"La": 4.04, "O": -2.01, "Si": 3.27, "Y": 3.62, "Zr": 4.6}}, "run_times": ["r²SCAN+rVV10 relaxation, perturbation theory with a field and Allen–Feldman sums in our DFT code (100 atoms): 539 s on 16 vCPUs (AMD EPYC)."]}